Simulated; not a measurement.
{"formula": "CrV(P2O7)2", "space_group": "P1", "property": "effective masses", "method": {"name": "r²SCAN+U without spin–orbit coupling or phonons, as the bare bands' conductivity masses, averaged over each edge's carriers at 300 K", "program": "The DFT code and BoltzTraP2 26.3.1"}, "notes": ["A carrier's mass is the harmonic mean over directions.", "The distance to the next band is the least at one k-point, among the states within 0.1 eV of the edge.", "A density-of-states mass is that of one band with both spins which would hold as many carriers.", "The moments are held in their order, which a real crystal may have lost at 300 K. Another order, even of nearly the same energy, can halve or double a heavy mass.", "Values are capped at 50 mₑ. A heavier mass is only rough, and the interpolation's noise can make it far too light.", "These masses can depend strongly on the U, and with the same U two codes differed by a quarter in one of our tests. Real carriers in such a crystal may hop as small polarons, which are left out.", "Coordinates of k are in the reciprocal axes of the conventional cell.", "The remaining notes are on the crystal's structure and ground state.", "In our tests on oxides, the gap in r²SCAN with a U missed measured ones by 0.5 eV on average, and was about as often too wide as too narrow.", "r²SCAN+U can choose the wrong magnetic order, or give one to a crystal that really has none."], "caution": "Some of these results are doubtful; see the notes after them.", "structure": {"cell": {"a": 4.787, "b": 6.928, "c": 7.894, "alpha": 89.52, "beta": 89.23, "gamma": 74.33}, "sites": [["Cr", "1a", -0.0024, 0.0011, -0.0006], ["V", "1a", 0.4315, 0.5405, 0.499], ["P", "1a", 0.4549, 0.1591, 0.7631], ["P", "1a", 0.6053, 0.7672, 0.1798], ["P", "1a", 0.8252, 0.7747, 0.6876], ["P", "1a", 0.9846, 0.3787, 0.2605], ["O", "1a", 0.0726, 0.7141, 0.5577], ["O", "1a", 0.08, 0.1901, 0.1628], ["O", "1a", 0.1806, 0.1029, 0.8035], ["O", "1a", 0.2467, 0.4441, 0.3223], ["O", "1a", 0.3647, 0.8072, 0.0554], ["O", "1a", 0.3858, 0.3471, 0.6462], ["O", "1a", 0.4916, 0.7397, 0.3621], ["O", "1a", 0.6252, 0.6359, 0.6727], ["O", "1a", 0.6338, 0.1822, 0.9122], ["O", "1a", 0.6457, -0.0062, 0.6335], ["O", "1a", 0.783, 0.3733, 0.4145], ["O", "1a", 0.7905, 0.9099, 0.1873], ["O", "1a", 0.8054, 0.5463, 0.1368], ["O", "1a", 0.9288, 0.7804, 0.8645]], "relaxed_in": "r²SCAN+U (U = 1 eV on Cr and 1 eV on V)", "starting_structure": "a calculated one from the Materials Project"}, "values": {"electron_mass_mₑ": 3.4, "electron_masses_by_direction_mₑ": {"along a": 1.1, "normal to the ab plane": "over 50", "at 2° from the normal to the ac plane": "over 50"}, "electron_density_of_states_mass_mₑ": 5.4, "effective_density_of_conduction_states_at_300_K_per_cm3": 3.1e+20, "conduction_bottom_at": "zone-boundary point k = (0, 0.5, 0)", "distance_to_the_next_conduction_band_of_its_spin_eV": 0.14, "distance_to_the_conduction_bottom_of_the_other_spin_eV": 0.11, "hole_mass_mₑ": 4.2, "hole_masses_by_direction_mₑ": {"at 7° from a": 2.5, "at 3° from [01−1]": 3.3, "at 14° from [011]": "over 50"}, "hole_density_of_states_mass_mₑ": 3.4, "effective_density_of_valence_states_at_300_K_per_cm3": 1.6e+20, "valence_top_at": "zone-boundary point k = (0.5, 0.5, 0.5)", "distance_to_the_next_valence_band_of_its_spin_eV": 0.23, "distance_to_the_valence_top_of_the_other_spin_eV": 0.97}, "ground_state": {"method": "r²SCAN+U", "program": "dft", "energy_above_hull_meV_per_atom": 27, "magnetic_order": "ferromagnetic", "kind_of_order_is_decided_in_this_method": false}, "notes_on_the_results": {"notes": ["Electrons, whose edge lies at the zone-boundary point k = (0, 0.5, 0): 1.15 mₑ along a, 89 normal to the ab plane and 960 at 2° from the normal to the ac plane, with a harmonic mean of 3.40. Their density-of-states mass, that of one band with both spins which would hold as many carriers as all their valleys do, is 5.39 mₑ. At the edge's own wavevector, the next band of its spin lies 0.29 eV higher. Among the states within 0.1 eV of the edge, that vertical distance falls to about 0.14 eV. The other spin's edge lies about 0.11 eV higher.", "Holes, whose edge lies at the zone-boundary point k = (0.5, 0.5, 0.5): 2.52 mₑ at 7° from a, 3.33 at 3° from [01−1] and 93 at 14° from [011], with a harmonic mean of 4.24. Their density-of-states mass, that of one band with both spins which would hold as many carriers as all their valleys do, is 3.44 mₑ. At the edge's own wavevector, the next band of its spin lies 0.37 eV lower. Among the states within 0.1 eV of the edge, that vertical distance falls to about 0.23 eV. The other spin's edge lies about 0.97 eV lower.", "The gap of these bands, 0.49 eV, is well under HSE06's, 1.55, but HSE06 can overstate the gaps of such compounds, so either may be the nearer.", "The real crystal may be a metal, without these band edges.", "The remaining notes are on the crystal's structure and ground state.", "The magnetic order is undecided, since the lowest states are too close to rank with confidence.", "The gap depends on the order: in r²SCAN+U and on the same k-points, another state, with opposed spins and no net moment, has a gap that is 0.06 eV wider."], "on_the_method": {"known_error": "We have no test on magnets or on bands as narrow as its electrons' and holes', whose masses depend strongly on the functional and the U, and whose real carriers often hop as small polarons."}}, "run_times": {"this_property": ["r²SCAN+U single point with band energies, 5 runs (20 atoms, 192 k-points, spin-polarised): from 53 s (bands at 106 k-points) to 93 s (bands at 320 k-points) on 16 vCPUs (AMD EPYC), summing to 6.6 min.", "BoltzTraP2, band interpolation and Boltzmann transport (20 atoms, 9 bands, 636 irreducible k-points): 9 s on 4 vCPUs (AMD EPYC).", "Together these used 1.8 vCPU-hours."]}}